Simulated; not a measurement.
{"material": "amorphous SiO₂/largely crystalline HfO₂ with an oxide layer of 75% Gd and 25% Li", "family": "dipole layers between amorphous silica and largely crystalline hafnia", "design": {"dopant": "Gd", "codopant": "Li", "share": 25}, "added_cations_1e14_per_cm2": {"Gd": 5.44, "Li": 1.81}, "method": "Learned potentials made this structure. NEP89 quenched the two films, and PET-MAD relaxed them, and then, with every mass set to 25 u, melted the middle of the stack at 5000 K, held it at 3200 K for 4.5 ps, cooled it to 1400 K in 9 ps and then to 100 K, and relaxed it. r²SCAN in VASP at 420 eV (PAW, Γ point, dipole correction) then relaxed it for up to 12 steps, towards 0.12 eV/Å. Atoms tagged 0 stayed where the potentials put them, and those tagged 2 moved as one body. A threshold shift is the vacuum step of a blank, which is the same stack with a layer of HfO₂, less this stack's. The learned potential is poor for open 4f shells, so it melted Y in place of Gd, and only the DFT relaxation tells the two apart. There Gd is trivalent, with its 4f electrons held in the core, so their levels are left out of the gap. Our DFT code has no PAW file of Eu, Gd or Yb with 4f in the core, so VASP calculated these cells. The undoped ones are our DFT code's.", "check_against_measurements": "This method missed its check: for six elements, differences between mean shifts were 0.32 V off, where 0.25 was allowed and predicting no change gives 0.44. That supports a large change's direction, and not its size. The other quantities are unchecked. Measured with Gd alone, in other stacks: about −0.35 V from a cap of unknown dose, though +0.11 V without the gate's silicon overlayer (Caraveo-Frescas et al., Applied Physics Letters, 2012). No measured shift was compared for Li.", "limits": "There is no silicon channel, gate metal or fixed charge, and the layer was put at the interface by hand. The potentials have no explicit long-range electrostatics. PET-MAD's energies favour large dipoles more than r²SCAN's do, so it probably exaggerates differences between layers. The slab's free faces can set its gap. The melt's height is fixed by an assumed volume for each oxide, which the added thickness mostly repeats.", "note": "This is one small glass. Its step scatters from glass to glass by 0.6 to 1.2 V, depending on the layer, so only the mean of many is a prediction. A state's shares are of its weight inside VASP's PAW spheres, and another division would give other shares.", "zero_of_the_shifts": "The blank only adds HfO₂ to HfO₂, which should shift nothing, yet its vacuum step lies 0.26 ± 0.05 V from that of the stack with no layer, for an unknown cause. So the zero of these shifts is unsure by about that much, and those from the blank were mostly more negative than the measured ones.", "threshold_shift_of_all_cells_V": {"mean": -0.629, "standard_error": 0.085, "cells": 126, "mean_from_the_stack_with_no_layer": -0.366}, "r2SCAN": {"vacuum_step_hafnia_less_silica_eV": -0.838, "slab_gap_eV": 4.401, "highest_filled_state_shares": {"O": 0.94, "Si": 0.0, "Hf": 0.03, "Li": 0.0, "Gd": 0.03}, "lowest_empty_state_shares": {"O": 0.5, "Si": 0.28, "Hf": 0.0, "Li": 0.0, "Gd": 0.21}, "threshold_shift_V": -0.751, "largest_force_left_eV_per_angstrom": 0.252, "dopants": {"Gd": {"effective_coordination_number": 5.63, "oxygen_bond_angstrom": 2.319, "share_of_its_oxygens_on_Si": 0.71, "share_of_its_oxygens_on_Hf": 0.36}, "Li": {"effective_coordination_number": 2.92, "oxygen_bond_angstrom": 1.917, "share_of_its_oxygens_on_Si": 0.67, "share_of_its_oxygens_on_Hf": 0.5}}, "Si_O_Si_bridges": 38, "oxygens_on_one_Si": 19, "O_O_bonds": 0}, "structure_from_the_learned_potentials": {"cell_angstrom": [10.5, 10.5, 29.0], "elements": "O Si O O Si O O O O O O O Si Si O O Si Si O O Si O O O O O O Si Si O Si Si O Si Si Si O Si O O O Si Si O O O O O Si Si O O Si Si O O O O O O Si O O O O Si O O O O Si O O O O Hf O O Hf O O O O O O O Hf O O O O O O Hf O O O O Hf O O O Hf Hf O O Hf Hf O O O O O O O O Hf O Hf O Hf Hf O Hf O Hf O Hf O Hf Hf O Hf O O Hf O Hf Hf O O Hf O Hf Li O O O O O Gd Gd Li Gd O O O Gd O Gd Gd O", "tags": "111010100010011100000100100111111011000101011111000100100001010010110010122222112211112221212122112212111122211111121222122221212111212122211211111111111111111111", "positions_angstrom": [[5.649, 4.797, 9.869], [1.678, 7.846, 12.05], [9.507, 0.921, 12.428], [10.174, 3.996, 5.35], [6.218, 2.07, 11.857], [6.128, 1.006, 5.828], [5.639, 1.703, 10.356], [4.032, 7.667, 8.451], [0.287, 7.834, 7.666], [8.171, 8.088, 8.015], [5.496, 8.937, 13.052], [9.475, 1.37, 5.741], [5.433, 10.312, 6.722], [4.174, 4.574, 9.469], [9.682, 8.199, 9.987], [6.908, 0.801, 12.571], [9.619, 8.668, 8.416], [2.504, 10.096, 6.984], [2.319, 4.42, 5.728], [2.261, 8.677, 6.182], [0.765, 8.012, 6.121], [7.2, 7.115, 10.174], [1.303, 0.606, 6.611], [10.314, 9.224, 5.51], [8.452, 6.736, 12.244], [5.412, 8.695, 6.404], [7.575, 3.194, 5.652], [1.356, 6.151, 16.16], [7.51, 4.96, 15.779], [3.141, 4.77, 10.65], [4.374, 8.583, 12.024], [8.288, 10.434, 12.732], [4.489, 6.997, 11.458], [4.936, 7.294, 7.147], [5.591, 2.898, 14.583], [3.509, 5.742, 11.961], [6.409, 2.52, 7.954], [6.594, 1.3, 9.015], [6.242, 6.45, 7.594], [10.158, 4.02, 9.914], [8.523, 5.543, 8.574], [8.47, 7.846, 11.048], [10.264, 0.127, 6.395], [8.063, 1.199, 9.593], [0.91, 4.588, 16.164], [6.335, 1.635, 15.268], [7.96, 6.337, 15.125], [4.528, 5.117, 13.002], [9.132, 2.937, 6.058], [0.816, 5.0, 5.982], [6.099, 10.469, 8.205], [2.058, 6.273, 12.388], [6.217, 2.586, 6.329], [9.75, 4.507, 8.448], [2.9, 8.713, 12.766], [9.269, 3.171, 7.662], [0.504, 5.069, 7.58], [4.152, 6.164, 6.27], [0.719, 6.55, 5.418], [4.264, 9.344, 10.568], [3.755, 4.588, 6.501], [1.116, 0.383, 16.084], [2.544, 9.824, 8.576], [3.454, 4.271, 8.065], [0.286, 8.19, 12.694], [7.463, 6.754, 8.587], [5.161, 2.537, 13.006], [7.313, 3.309, 11.687], [3.888, 0.28, 6.581], [4.923, 3.544, 6.002], [3.216, 8.679, 9.508], [9.679, 10.195, 7.858], [1.405, 0.62, 19.521], [2.768, 2.354, 21.63], [0.043, 2.346, 21.825], [4.173, 7.595, 22.12], [2.801, 0.597, 23.581], [8.052, 0.598, 23.582], [10.205, 3.902, 17.752], [3.85, 9.45, 18.025], [0.036, 5.842, 21.829], [8.046, 4.096, 23.596], [9.159, 3.93, 19.826], [3.889, 4.063, 19.945], [3.824, 2.322, 17.977], [1.374, 4.261, 19.348], [9.42, 4.093, 22.12], [2.797, 4.094, 23.591], [0.362, 0.591, 23.64], [9.173, 2.007, 17.877], [2.76, 5.84, 21.633], [4.21, 5.863, 18.095], [8.01, 5.84, 21.635], [7.951, 5.794, 19.518], [8.019, 2.356, 21.635], [0.043, 9.34, 21.821], [6.618, 0.559, 19.887], [1.646, 6.434, 17.768], [1.51, 2.345, 23.213], [8.049, 7.593, 23.586], [3.948, 7.679, 19.911], [5.608, 7.6, 23.65], [5.124, 7.776, 17.945], [0.187, 0.476, 17.858], [6.411, 2.279, 18.018], [6.623, 4.24, 19.641], [4.173, 4.097, 22.12], [6.761, 2.348, 23.217], [5.289, 9.345, 21.828], [4.28, 3.432, 15.392], [9.122, 0.557, 19.99], [9.428, 5.849, 18.13], [9.129, 7.633, 19.995], [1.328, 9.139, 17.884], [6.421, 9.6, 17.838], [0.358, 7.594, 23.645], [5.226, 4.047, 18.237], [5.612, 0.597, 23.643], [9.424, 7.591, 22.117], [5.606, 4.096, 23.649], [7.849, 9.377, 19.438], [4.178, 0.598, 22.116], [2.797, 7.593, 23.588], [6.756, 5.846, 23.22], [5.294, 2.349, 21.827], [7.898, 2.234, 19.523], [5.286, 5.848, 21.834], [2.518, 9.32, 19.578], [2.767, 9.344, 21.632], [2.649, 5.904, 19.492], [10.48, 7.633, 18.342], [3.853, 0.273, 15.492], [1.509, 9.341, 23.212], [1.345, 7.585, 19.903], [8.019, 9.344, 21.633], [2.402, 2.487, 19.489], [0.355, 4.092, 23.646], [9.43, 0.593, 22.115], [6.759, 9.345, 23.214], [3.906, 0.603, 20.017], [2.61, 6.655, 15.324], [1.505, 5.84, 23.217], [6.777, 7.408, 19.112], [5.205, 0.632, 18.464], [7.755, 2.209, 16.449], [6.671, 4.175, 14.544], [8.072, 9.275, 11.608], [9.279, 9.34, 17.981], [4.902, 8.162, 16.028], [6.495, 5.169, 17.06], [9.189, 2.38, 10.876], [2.653, 2.017, 16.014], [3.999, 5.414, 14.864], [6.556, 5.427, 11.951], [1.183, 2.385, 17.732], [8.192, 9.666, 14.185], [8.664, 3.948, 16.327], [5.882, 9.924, 14.928], [0.177, 7.32, 16.003], [2.656, 9.019, 15.928], [9.294, 7.721, 14.234], [2.028, 8.004, 10.416]]}, "structure_after_r2SCAN": {"cell_angstrom": [10.5, 10.5, 29.0], "elements": "O Si O O Si O O O O O O O Si Si O O Si Si O O Si O O O O O O Si Si O Si Si O Si Si Si O Si O O O Si Si O O O O O Si Si O O Si Si O O O O O O Si O O O O Si O O O O Si O O O O Hf O O Hf O O O O O O O Hf O O O O O O Hf O O O O Hf O O O Hf Hf O O Hf Hf O O O O O O O O Hf O Hf O Hf Hf O Hf O Hf O Hf O Hf Hf O Hf O O Hf O Hf Hf O O Hf O Hf Li O O O O O Gd Gd Li Gd O O O Gd O Gd Gd O", "tags": "111010100010011100000100100111111011000101011111000100100001010010110010122222112211112221212122112212111122211111121222122221212111212122211211111111111111111111", "positions_angstrom": [[5.687, 4.74, 9.894], [1.75, 7.759, 12.032], [9.458, 0.959, 12.558], [10.174, 3.996, 5.35], [6.131, 1.928, 11.736], [6.128, 1.006, 5.828], [5.526, 1.664, 10.242], [4.032, 7.667, 8.451], [0.287, 7.834, 7.666], [8.171, 8.088, 8.015], [5.743, 8.471, 12.862], [9.475, 1.37, 5.741], [5.433, 10.312, 6.722], [4.235, 4.426, 9.47], [9.704, 8.232, 9.979], [6.861, 0.594, 12.281], [9.619, 8.668, 8.416], [2.504, 10.096, 6.984], [2.319, 4.42, 5.728], [2.261, 8.677, 6.182], [0.765, 8.012, 6.121], [7.175, 7.186, 10.152], [1.303, 0.606, 6.611], [10.314, 9.224, 5.51], [8.646, 6.515, 12.033], [5.412, 8.695, 6.404], [7.575, 3.194, 5.652], [1.115, 5.638, 15.64], [7.392, 4.712, 15.383], [3.18, 4.465, 10.653], [4.505, 8.308, 11.915], [8.269, 10.421, 12.79], [4.435, 6.763, 11.303], [4.936, 7.294, 7.147], [5.484, 2.605, 14.37], [3.451, 5.542, 11.887], [6.409, 2.52, 7.954], [6.594, 1.3, 9.015], [6.242, 6.45, 7.594], [10.161, 4.033, 9.915], [8.523, 5.543, 8.574], [8.512, 7.751, 10.992], [10.264, 0.127, 6.395], [8.042, 1.174, 9.638], [0.819, 4.036, 15.631], [6.296, 1.312, 14.838], [7.622, 6.073, 14.533], [4.409, 5.009, 13.029], [9.132, 2.937, 6.058], [0.816, 5.0, 5.982], [6.099, 10.469, 8.205], [1.985, 6.14, 12.146], [6.217, 2.586, 6.329], [9.75, 4.507, 8.448], [3.081, 8.48, 12.786], [9.269, 3.171, 7.662], [0.504, 5.069, 7.58], [4.152, 6.164, 6.27], [0.719, 6.55, 5.418], [4.332, 9.23, 10.571], [3.755, 4.588, 6.501], [0.976, -0.036, 15.502], [2.544, 9.824, 8.576], [3.454, 4.271, 8.065], [0.486, 8.202, 12.86], [7.463, 6.754, 8.587], [4.967, 2.311, 12.818], [7.218, 3.178, 11.67], [3.888, 0.28, 6.581], [4.923, 3.544, 6.002], [3.229, 8.674, 9.495], [9.679, 10.195, 7.858], [1.103, 0.088, 18.895], [2.464, 1.848, 20.975], [-0.262, 1.84, 21.17], [3.868, 7.089, 21.465], [2.496, 0.091, 22.926], [7.748, 0.092, 22.926], [9.98, 3.419, 17.282], [3.587, 8.857, 17.477], [-0.268, 5.336, 21.174], [7.742, 3.591, 22.941], [8.859, 3.42, 19.183], [3.608, 3.585, 19.308], [3.489, 1.856, 17.464], [1.093, 3.748, 18.789], [9.115, 3.587, 21.465], [2.492, 3.588, 22.936], [0.057, 0.085, 22.985], [8.915, 1.55, 17.267], [2.455, 5.334, 20.978], [3.952, 5.361, 17.442], [7.705, 5.334, 20.98], [7.601, 5.293, 18.833], [7.715, 1.85, 20.98], [-0.262, 8.835, 21.166], [6.306, 0.032, 19.17], [1.362, 5.908, 17.246], [1.206, 1.839, 22.557], [7.745, 7.087, 22.93], [3.654, 7.122, 19.303], [5.303, 7.094, 22.995], [4.865, 7.24, 17.434], [-0.078, -0.025, 17.234], [6.077, 1.8, 17.423], [6.334, 3.715, 19.026], [3.868, 3.591, 21.465], [6.457, 1.842, 22.562], [4.984, 8.839, 21.173], [4.333, 3.123, 15.399], [8.822, 0.061, 19.341], [9.199, 5.357, 17.61], [8.841, 7.176, 19.36], [1.04, 8.64, 17.251], [6.152, 9.118, 17.12], [0.053, 7.088, 22.99], [4.916, 3.53, 17.602], [5.308, 0.091, 22.988], [9.12, 7.085, 21.462], [5.301, 3.591, 22.994], [7.568, 8.908, 18.794], [3.874, 0.092, 21.461], [2.493, 7.087, 22.932], [6.452, 5.34, 22.565], [4.989, 1.843, 21.172], [7.556, 1.736, 18.878], [4.981, 5.342, 21.179], [2.213, 8.801, 18.958], [2.462, 8.838, 20.977], [2.392, 5.392, 18.886], [10.201, 7.139, 17.781], [3.889, -0.008, 15.474], [1.204, 8.835, 22.557], [1.07, 7.102, 19.316], [7.714, 8.838, 20.978], [2.098, 1.959, 18.924], [0.05, 3.586, 22.991], [9.125, 0.087, 21.46], [6.455, 8.839, 22.559], [3.596, 0.103, 19.364], [2.313, 6.325, 14.862], [1.201, 5.335, 22.561], [6.483, 7.004, 18.613], [4.834, 0.15, 17.752], [7.831, 1.823, 15.74], [6.512, 3.9, 14.222], [8.335, 9.055, 11.895], [9.006, 8.846, 17.322], [4.662, 7.538, 15.494], [6.469, 4.916, 16.746], [9.198, 2.386, 10.911], [2.372, 1.736, 15.491], [4.047, 5.68, 14.814], [6.567, 5.317, 12.202], [0.894, 1.879, 17.185], [8.14, 9.722, 14.275], [8.555, 3.653, 15.766], [5.873, 9.524, 14.828], [-0.169, 6.692, 15.55], [2.471, 8.634, 15.354], [9.135, 7.636, 13.969], [2.024, 8.079, 10.427]]}, "run_times": ["melt and quench of 2 cells with the learned potential PET-MAD, 64 runs (162 atoms): 2,185 to 7,418 s each on 4 vCPUs (AMD EPYC, Intel Xeon).", "r²SCAN relaxation in VASP, 126 runs (162 atoms): 1,263 to 5,955 s each on 16 vCPUs (AMD EPYC, Intel Xeon).", "HSE06 single point in VASP, 4 runs (162 atoms): 1,555 to 2,656 s each on 16 vCPUs (AMD EPYC)."]}